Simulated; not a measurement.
{"formula": "TaCrP4", "space_group": "Cm", "property": "altermagnetism and spin splitting", "method": {"name": "r²SCAN", "program": "dft", "known_error": "Its classing of a given order agreed with a second analysis for all 137 antiferromagnets in our tests, so it is as sure as the calculated order and structure."}, "notes": ["In the calculated order, spins are opposed in half of the Cr–Cr pairs at 3.24 Å and in 3/4 at 4.57 Å. The real crystal's pattern can be another.", "The values leave out spin–orbit coupling.", "The remaining notes are on the crystal's structure and ground state.", "r²SCAN puts the magnetic metals Cr, Fe and Co too low in energy beside many of their compounds, so one that has been made can seem unstable, most of all where that element is among its competing phases.", "r²SCAN can give a metal moments that are too large, or that the real one lacks, and can choose the wrong order."], "caution": "The crystal's structure or ground state is in some doubt; see the notes after the results.", "structure": {"cell": {"a": 8.54, "b": 3.241, "c": 7.303, "beta": 119.45}, "sites": [["Ta", "2a", 0, 0, 0], ["Cr", "2a", 0.3192, 0, 0.4042], ["P", "2a", 0.0097, 0, 0.6548], ["P", "2a", 0.2896, 0, 0.7139], ["P", "2a", 0.5634, 0, 0.3045], ["P", "2a", 0.7624, 0, 0.1138]], "relaxed_in": "r²SCAN", "starting_structure": "a calculated one from the Open Quantum Materials Database"}, "values": {"is_altermagnet": false, "largest_spin_moment_within_a_sphere_μB": 1.53}, "ground_state": {"method": "r²SCAN", "program": "dft", "energy_above_hull_meV_per_atom": 112, "magnetic_order": "antiferromagnetic"}, "notes_on_the_results": {"notes": ["It isn't an altermagnet, since a translation takes one spin's atoms to the other's, which makes the two spins' bands the same at every k-point. None of the orders that were searched is one.", "The remaining notes are on the crystal's structure and ground state.", "In its magnetic order, a distortion shifts atoms by up to 0.07 Å, which is averaged out in the structure that is given."]}}